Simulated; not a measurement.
{"formula": "Bi2S3", "space_group": "Pnma", "property": "the optical frequencies, with the atoms that move in each", "method": {"name": "lattice dynamics at Γ, starting from the crystal as relaxed in LAK", "program": "VASP 6.6.1", "run_in": "LAK", "as_run": ["VASP calculated the vibrations at Γ from displacements in LAK, for the relaxed crystal."], "in_general": "The harmonic frequencies at the zone centre of the primitive cell are calculated in the ground state's own method and magnetic order, for a metal or an insulator. They leave out the longitudinal shift, anharmonicity and the rest of the zone, so they can't show that a crystal is stable. Against 15 or more crystals' measurements, r²SCAN's and HSE06's highest frequency was typically 2 or 3% off, more if soft. Our DFT code gives the force constants, or VASP the forces on displaced atoms, from which our own scripts take them. The scripts impose the crystal's symmetry and the acoustic sum rule, and find the modes."}, "notes": ["VASP calculated the vibrations at Γ from displacements in LAK, for the relaxed crystal."], "caution": "Some of these results are doubtful; see the notes after them.", "values": {"lowest_optical_vibration_at_Γ_in_cm⁻¹": 7, "highest_vibration_at_Γ_without_the_longitudinal_shift_in_cm⁻¹": 306}, "structure": {"cell": {"a": 11.947, "b": 4.075, "c": 11.522}, "sites": [["Bi", "4c", 0.0259, 0.25, 0.1735], ["Bi", "4c", 0.3488, 0.25, 0.9655], ["S", "4c", 0.0475, 0.25, 0.6259], ["S", "4c", 0.2071, 0.25, 0.3119], ["S", "4c", 0.3796, 0.25, 0.5588]], "relaxed_in": "LAK", "starting_structure": "a measured one from the Crystallography Open Database"}, "notes_on_the_results": {"notes": ["Optical vibrations at Γ in cm⁻¹, each with the element that has the largest share of its kinetic energy: 7 (85% Bi), 20 (98% Bi), 24 (98% Bi), 28 (90% Bi), 30 (93% Bi), 36 (93% Bi), 38 (84% Bi), 39 (94% Bi), 39 (94% Bi), 45 (95% Bi), 45 (95% Bi), 47 (86% Bi), 55 (86% Bi), 58 (91% Bi), 65 (68% Bi), 69 (65% Bi), 73 (86% Bi), 74 (91% Bi), 82 (81% S), 85 (90% Bi), 89 (86% S), 92 (94% Bi), 97 (90% Bi), 106 (63% S), 114 (76% S), 155 (99% S), 156 (98% S), 160 (99% S), 164 (100% S), 170 (96% S), 174 (97% S), 185 (86% S), 186 (83% S), 191 (96% S), 194 (96% S), 196 (96% S), 199 (96% S), 205 (97% S), 206 (97% S), 218 (97% S), 219 (97% S), 223 (89% S), 224 (89% S), 230 (92% S), 234 (96% S), 238 (92% S), 242 (98% S), 247 (89% S), 262 (92% S), 272 (96% S), 277 (93% S), 277 (94% S), 281 (93% S), 281 (90% S), 286 (92% S), 293 (90% S), 306 (89% S). In a polar crystal these are the transverse frequencies.", "The lowest frequency is too near zero to tell whether the crystal would distort, since for such a vibration a real one under 20 cm⁻¹ can't be told from an imaginary one.", "Each element's frequency in cm⁻¹, if one of its atoms moved in every primitive cell, all in step, with the other atoms held, as a root mean square over sites and directions: Bi 87 and S 210. The root mean square of all the frequencies at Γ, with the three acoustic ones as zero, is 172 cm⁻¹."], "on_the_method": {"caveats": ["The lowest frequency is too near zero to tell whether the crystal would distort, since for such a vibration a real one under 20 cm⁻¹ can't be told from an imaginary one."]}}, "run_times": {"this_calculation": ["VASP, LAK forces in one displaced cell for Γ phonons, 20 runs (20 atoms, 32 k-points): 3.7 to 8.6 min each on 16 vCPUs, summing to 2.0 h."]}}